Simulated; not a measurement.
{"formula": "Co2RuGaC", "space_group": "P4/mmm", "property": "plasma frequency and Fermi velocity", "method": {"name": "r²SCAN", "program": "The DFT code and BoltzTraP2 26.3.1", "known_error": "In our tests on 28 metals, its plasma frequencies missed the measured ones by 13% in the median and were mostly too high, most of all in the magnets Fe and FeSn, at 1.7 and 2.6 times the measured."}, "notes": ["BoltzTraP2 interpolated the bands from 192 irreducible k-points. The sums over the Fermi surface are at 300 K, without spin–orbit coupling. The plasma frequency is Drude's, unscreened. All electrons are taken to have one mean free path λ, which isn't calculated. Correlations that make electrons heavier are left out.", "These are the figures of the magnetic order that is given, and can change much with that order.", "The remaining notes are on the crystal's structure and ground state.", "r²SCAN puts the magnetic metals Cr, Fe and Co too low in energy beside many of their compounds, so one that has been made can seem unstable, most of all where that element is among its competing phases.", "r²SCAN can give a metal moments that are too large, or that the real one lacks, and can choose the wrong order."], "structure": {"cell": {"a": 3.75, "c": 3.984}, "sites": [["Co", "2e", 0, 0.5, 0.5], ["Ru", "1a", 0, 0, 0], ["Ga", "1c", 0.5, 0.5, 0], ["C", "1b", 0, 0, 0.5]], "relaxed_in": "r²SCAN", "starting_structure": "a calculated one from the Alexandria database"}, "values": {"plasma_frequency_eV": 2.48, "rms_fermi_velocity_1e5_m_per_s": 2.87, "resistivity_times_mean_free_path_1e-16_ohm_m2": 24.4, "lowest_plasma_frequency_eV": 2.1, "highest_plasma_frequency_eV": 2.65, "resistivity_times_mean_free_path_along_best_axis_1e-16_ohm_m2": 21.0, "resistivity_times_mean_free_path_along_worst_axis_1e-16_ohm_m2": 36.2}, "ground_state": {"method": "r²SCAN", "program": "dft", "energy_above_hull_meV_per_atom": 134, "magnetic_order": "antiferromagnetic"}, "notes_on_the_results": {"notes": ["The plasma frequency is 2.65 eV in the ab plane and 2.10 along c, with a root mean square of 2.48. On their own k-mesh, these sums have 0.32 states per eV and atom at the Fermi level.", "The resistivity times λ is 21.0 × 10⁻¹⁶ Ω m² in the ab plane and 36.2 along c, with a harmonic mean of 24.4."]}, "run_times": {"this_property": ["r²SCAN single point with band energies, 3 runs (10 atoms, 784 k-points, spin-polarised): from 14 s (bands at 75 k-points) to 34 s (bands at 320 k-points) on 16 vCPUs (AMD EPYC), summing to 67 s.", "BoltzTraP2, band interpolation and Boltzmann transport, 2 runs (10 atoms): 4 s (8 bands, 75 irreducible k-points) and 5 s (10 bands, 192 irreducible k-points) on 4 vCPUs (AMD EPYC).", "Together these used 18 vCPU-minutes."]}}